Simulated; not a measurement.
{"material": "Al0.67Sc0.33N with Ti on 8.33% of the cation sites and C on 8.33% of the anion sites, stress-free", "wanted": "its permittivity, stiffness and piezoelectric constants", "series": ["Wurtzites with 4 Ti on cation sites and 4 C on anion sites, in a cell of 48 formula units, stress-free: the host changes", "Al0.67Sc0.33N with 4 X on cation sites and 4 C on anion sites, in a cell of 48 formula units, stress-free: the element X changes", "Al0.67Sc0.33N with n Ti on cation sites and n C on anion sites, in a cell of 48 formula units, stress-free: the number n changes"], "method": "Plane-wave PAW DFT in our DFT code, at 0 K, in a neutral periodic cell of 48 formula units, Al28Sc16Ti4C4N44, with a smooth cutoff centred at 570 eV (510 in HSE06). Structures were searched with the learned potential PET-MAD, and relaxed on the forces of r²SCAN+rVV10. The cations are in one fixed quasi-random arrangement. Vacancies and guest anions are on the lowest sites that a search of the stress-free phase found. The cell's a and c are relaxed, and it keeps its hexagonal shape. Values in r²SCAN, PBEsol, LDA and HSE06 are each relaxed again in that functional, on its own lattice. Gaps are between the last filled and the first empty level on four k-points that include Γ, after a search for lower electronic states. Optical permittivities and Born charges are by perturbation theory, on k-points that our DFT code refines. The ions' harmonic response, the stiffness and the Berry phases are by finite differences on the k-point (¼, ¼, ¼), and in HSE06 on those four points.", "definitions": "Permittivities are relative and at fixed strain, stiffnesses are at fixed field, and piezoelectric constants are the proper ones. All are those of one domain, with no part from moving walls, hopping defects or a change of phase. Axis 3 is c, from a cation to the anion that it bonds along c, and the tensors are averaged about it. d33f = e33/C33 and e31f = e31 − e33·C13/C33 are a clamped film's, kt² = e33²/(e33² + ε₀·ε33·C33), and the sound speed is the longitudinal one at open circuit. The effective polar frequency is that at which one vibration with all the Born charges' strength would give the ions' part of the permittivity. The shifts are means along axis 3, for a field or a strain along it, and linearity is tested only there. Coordinations are Hoppe's effective ones.", "known_errors": ["Mean errors of r²SCAN+rVV10 against measurements at room temperature, with marks that were set beforehand: undoped wurtzites' stiffness, 5% on 15 values (mark 10%); undoped wurtzites' piezoelectric constants, 17% on 6 values (mark 20%); undoped wurtzites' static permittivity, 8% on 5 values (mark 15%); AlScN's stiffness, 5% on 14 values (mark 10%) and 8% on 6 changes with doping (mark 50%); AlScN's piezoelectric constants e, 10% on 11 values (mark 20%) and 22% on 2 changes with doping (mark 50%); AlScN's piezoelectric constants d, 13% on 7 values (mark 30%); d33 in wurtzite alloys other than AlScN, 57% on 4 values (mark 30%), which misses; their gain in d33, 37% on 6 changes with doping (mark 50%); AlN alloys' coupling, 36% on 7 values (mark 30%) and 65% on 2 changes with doping (mark 50%), which misses; AlN alloys' sound speed, 6% on 5 values (mark 7%) and 20% on 3 changes with doping (mark 50%); AlN alloys' static permittivity, 19% on 8 values (mark 20%); wurtzites' optical permittivity, 12% on 11 values (mark 10%) and 37% on 5 changes with doping (mark 50%), which misses.", "For AlN and its alloys alone, the sizes were off by these amounts: static permittivity −35 to +15% (9 values); constants e −13 to +24% (14 values); constants d −22 to +28% (9 values); coupling −4 to +94% (7 values); stiffness −16 to +14% (19 values); optical permittivity −6 to −3% (3 values).", "Most alloys' measured values are films' or resonators', and laboratories differ by up to about half, so that error may not all be the method's. Strained films, GaN's piezoelectric constants and hosts other than AlN, GaN and ZnO weren't checked against measurements.", "Against denser k-meshes, in three alloys, the semilocal permittivities, stiffnesses and e33 moved by 0.2% at most, and the shears' e by under 2%.", "In 8 polar cells VASP, along our DFT code's patterns of shifts, differed on average by 12.6% in the ions' part of ε33, 1.2% in e33 and 0.3% in C33.", "In 12 nitride alloys, the standard deviation between two or three quasi-random arrangements was 0 to 8% in e33, 1 to 12% in d33f and 0 to 5% in ε33."], "phases": {"wurtzite": {"static_permittivity_33": {"r²SCAN+rVV10": 15.61, "r²SCAN": 15.54, "PBEsol": 17.05, "LDA": 16.95, "HSE06": 15.42}, "static_permittivity_11": {"r²SCAN+rVV10": 10.51, "r²SCAN": 10.55, "PBEsol": 11.17, "LDA": 11.01, "HSE06": 10.26}, "optical_permittivity_33": {"r²SCAN+rVV10": 5.95, "r²SCAN": 5.92, "PBEsol": 6.58, "LDA": 6.56, "HSE06": 5.59}, "optical_permittivity_11": {"r²SCAN+rVV10": 5.58, "r²SCAN": 5.55, "PBEsol": 6.1, "LDA": 6.08, "HSE06": 5.26}, "e33_C_per_m2": {"r²SCAN+rVV10": 2.9, "r²SCAN": 2.79, "PBEsol": 3.17, "LDA": 3.37, "HSE06": 2.91}, "e31_C_per_m2": {"r²SCAN+rVV10": -0.75, "r²SCAN": -0.71, "PBEsol": -0.79, "LDA": -0.84, "HSE06": -0.72}, "e15_C_per_m2": {"r²SCAN+rVV10": -0.18, "r²SCAN": -0.17, "PBEsol": -0.18, "LDA": -0.19, "HSE06": -0.16}, "d33_pm_per_V": {"r²SCAN+rVV10": 32.0, "r²SCAN": 28.9, "PBEsol": 47.8, "LDA": 54.6, "HSE06": 32.1}, "d31_pm_per_V": {"r²SCAN+rVV10": -11.1, "r²SCAN": -10.0, "PBEsol": -16.2, "LDA": -18.4, "HSE06": -11.0}, "d15_pm_per_V": {"r²SCAN+rVV10": -1.7, "r²SCAN": -1.6, "PBEsol": -1.7, "LDA": -1.7, "HSE06": -1.5}, "d33f_pm_per_V": {"r²SCAN+rVV10": 15.73, "r²SCAN": 14.8, "PBEsol": 20.11, "LDA": 21.28, "HSE06": 15.87}, "e31f_C_per_m2": {"r²SCAN+rVV10": -2.89, "r²SCAN": -2.68, "PBEsol": -3.5, "LDA": -3.9, "HSE06": -2.88}, "thickness_coupling_kt2_percent": {"r²SCAN+rVV10": 24.8, "r²SCAN": 23.1, "PBEsol": 29.7, "LDA": 32.3, "HSE06": 25.3}, "C33_GPa": {"r²SCAN+rVV10": 185, "r²SCAN": 188, "PBEsol": 158, "LDA": 158, "HSE06": 184}, "C11_GPa": {"r²SCAN+rVV10": 303, "r²SCAN": 302, "PBEsol": 288, "LDA": 303, "HSE06": 306}, "C12_GPa": {"r²SCAN+rVV10": 158, "r²SCAN": 153, "PBEsol": 157, "LDA": 169, "HSE06": 156}, "C13_GPa": {"r²SCAN+rVV10": 136, "r²SCAN": 133, "PBEsol": 135, "LDA": 144, "HSE06": 136}, "C44_GPa": {"r²SCAN+rVV10": 108, "r²SCAN": 107, "PBEsol": 104, "LDA": 110, "HSE06": 110}, "sound_speed_along_c_km_per_s": {"r²SCAN+rVV10": 8.44, "r²SCAN": 8.45, "PBEsol": 8.06, "LDA": 8.12, "HSE06": 8.45}, "gap_eV": {"r²SCAN+rVV10": 2.63, "r²SCAN": 2.63, "PBEsol": 2.32, "LDA": 2.26, "HSE06": 3.43}, "lattice_constants_A": {"r²SCAN+rVV10": [3.306, 4.939], "r²SCAN": [3.307, 4.964], "PBEsol": [3.317, 4.892], "LDA": [3.296, 4.825], "HSE06": [3.307, 4.939]}, "what_explains_them_in_r²SCAN+rVV10": {"c_over_a": 1.494, "mean_u": 0.4032, "least_and_most_buckling_of_a_column_A": [0.28, 0.59], "volume_per_cation_site_A3": 23.38, "density_g_per_cm3": 3.448, "by_element": {"Al": {"coordination": 4.0, "bond_A": 1.915, "bader_charge_e": 2.49, "born_charge_11_33_e": [2.71, 2.81], "shift_against_N_pm_per_MV_per_cm": 0.3, "shift_against_N_pm_per_percent_of_strain": 1.21}, "Sc": {"coordination": 4.0, "bond_A": 2.091, "bader_charge_e": 1.88, "born_charge_11_33_e": [3.06, 3.36], "shift_against_N_pm_per_MV_per_cm": 0.53, "shift_against_N_pm_per_percent_of_strain": 2.25}, "Ti": {"coordination": 4.0, "bond_A": 1.964, "bader_charge_e": 1.91, "born_charge_11_33_e": [3.19, 3.52], "shift_against_N_pm_per_MV_per_cm": 0.29, "shift_against_N_pm_per_percent_of_strain": 1.61}, "N": {"coordination": 3.8, "bond_A": 1.954, "bader_charge_e": -2.23, "born_charge_11_33_e": [-2.86, -3.02]}, "C": {"coordination": 3.9, "bond_A": 2.023, "bader_charge_e": -2.28, "born_charge_11_33_e": [-2.93, -3.41], "shift_against_N_pm_per_MV_per_cm": -0.16, "shift_against_N_pm_per_percent_of_strain": -0.24}}, "largest_shear_stress_that_the_held_shape_leaves_GPa": 0.4, "vacancies'_and_guest_anions'_sites": [{"what": "C", "bonded_sites": ["Al", "Al", "Sc", "Ti"], "nearest_dopant_A": 1.9}, {"what": "C", "bonded_sites": ["Al", "Sc", "Sc", "Ti"], "nearest_dopant_A": 2.0}, {"what": "C", "bonded_sites": ["Al", "Al", "Ti", "Ti"], "nearest_dopant_A": 2.0}, {"what": "C", "bonded_sites": ["Al", "Sc", "Ti", "Ti"], "nearest_dopant_A": 1.9}], "effective_polar_frequency_11_33_per_cm": [606, 461], "ions'_part_of_the_permittivity_33": {"linear": 9.66, "between fields of ±1 MV/cm": 9.64}, "with_the_ions_clamped": {"e33_C_per_m2": -0.52, "C33_GPa": 347}, "ions'_part_of_e33_C_per_m2": {"linear": 3.43, "between strains of ±0.5%": 3.43}}}}, "changes": {"from": "AlN with Sc on 33.3% of the cation sites, stress-free", "the wurtzite phase's static permittivity along c": {"r²SCAN+rVV10": 2.68, "r²SCAN": 2.65, "PBEsol": 3.14, "LDA": 3.19, "HSE06": 2.64, "methods_agree_on_the_sign": "yes"}, "the wurtzite phase's e33, in C/m²": {"r²SCAN+rVV10": 0.38, "r²SCAN": 0.38, "PBEsol": 0.48, "LDA": 0.52, "HSE06": 0.38, "methods_agree_on_the_sign": "yes"}, "the wurtzite phase's d33 with its plane clamped, in pm/V": {"r²SCAN+rVV10": 3.67, "r²SCAN": 3.48, "PBEsol": 5.59, "LDA": 5.99, "HSE06": 3.7, "methods_agree_on_the_sign": "yes"}, "the wurtzite phase's thickness coupling kt², in %": {"r²SCAN+rVV10": 3.8, "r²SCAN": 3.8, "PBEsol": 5.7, "LDA": 5.9, "HSE06": 3.9, "methods_agree_on_the_sign": "yes"}, "the wurtzite phase's C33, in GPa": {"r²SCAN+rVV10": -24, "r²SCAN": -25, "PBEsol": -27, "LDA": -29, "HSE06": -24, "methods_agree_on_the_sign": "yes"}}, "r²SCAN+rVV10_structure_of_the_wurtzite_phase": {"cell_A": [[9.919, 0.0, 0.0], [0.0, 11.454, 0.0], [0.0, 0.0, 9.878]], "fractional_positions": {"Al": "0.0003 0.0071 0.0040; 0.1650 0.2392 0.0035; 0.9986 0.1589 0.2545; 0.9942 0.0067 0.5063; 0.1534 0.2518 0.4996; 0.9950 0.1640 0.7552; 0.1581 0.9272 0.2592; 0.9906 0.4941 0.5093; 0.9962 0.6754 0.7501; 0.1605 0.9218 0.7513; 0.3345 0.1688 0.2636; 0.5061 0.4060 0.2634; 0.5114 0.2466 0.5026; 0.3389 0.5002 0.0111; 0.5002 0.7519 0.9999; 0.5107 0.9207 0.2610; 0.5133 0.7519 0.5083; 0.5044 0.9135 0.7481; 0.8357 0.2381 0.0029; 0.6699 0.1598 0.2592; 0.6739 0.9977 0.5066; 0.8326 0.2449 0.5036; 0.6740 0.1604 0.7507; 0.8371 0.9240 0.2607; 0.6749 0.5027 0.5052; 0.8290 0.7526 0.5095; 0.6717 0.6738 0.7521; 0.8388 0.9234 0.7487", "Sc": "0.1616 0.4087 0.2279; 0.9942 0.5036 0.9788; 0.1656 0.7569 0.9993; 0.1588 0.7561 0.4874; 0.3334 0.9984 0.0065; 0.5024 0.2522 0.9983; 0.3377 0.9990 0.4852; 0.3310 0.1624 0.7356; 0.5033 0.4164 0.7343; 0.3435 0.6716 0.2451; 0.3289 0.4940 0.4796; 0.3333 0.6694 0.7418; 0.6690 0.9981 0.9965; 0.8278 0.4075 0.2419; 0.8329 0.7612 0.9912; 0.6674 0.6707 0.2478", "Ti": "0.1666 0.4096 0.7557; 0.9898 0.6686 0.2552; 0.8272 0.4105 0.7458; 0.6565 0.5017 0.9957", "N": "0.9968 0.0020 0.1979; 0.1660 0.2267 0.1986; 0.9938 0.1663 0.4466; 0.1431 0.4103 0.4452; 0.9992 0.0049 0.6963; 0.1475 0.2477 0.6922; 0.0001 0.1657 0.9473; 0.9895 0.5099 0.1930; 0.9785 0.6572 0.4545; 0.1500 0.9328 0.4485; 0.1538 0.7607 0.7063; 0.9978 0.6761 0.9405; 0.1551 0.9305 0.9438; 0.3394 0.0030 0.2296; 0.5041 0.2442 0.2143; 0.3327 0.1853 0.4602; 0.5205 0.4097 0.4590; 0.3346 0.9836 0.6995; 0.5175 0.2399 0.6959; 0.3276 0.1672 0.9460; 0.4948 0.4273 0.9451; 0.3496 0.4888 0.2161; 0.5079 0.7701 0.1899; 0.3493 0.6763 0.4622; 0.5225 0.9098 0.4510; 0.3224 0.4933 0.6901; 0.5167 0.7545 0.6981; 0.3449 0.6613 0.9652; 0.4992 0.9052 0.9380; 0.6708 0.0008 0.2096; 0.8341 0.2298 0.1964; 0.6708 0.1610 0.4517; 0.8290 0.4106 0.4617; 0.6699 0.9982 0.7012; 0.8337 0.2388 0.6953; 0.6761 0.1672 0.9408; 0.6507 0.4935 0.1928; 0.8381 0.7659 0.2039; 0.6711 0.6658 0.4580; 0.8365 0.9174 0.4548; 0.6766 0.5144 0.6982; 0.8325 0.7584 0.7048; 0.6569 0.6677 0.9478; 0.8483 0.9311 0.9378", "C": "0.1801 0.4078 0.9595; 0.1543 0.7569 0.2244; 0.9961 0.5015 0.7181; 0.8111 0.4042 0.9479"}}, "run_times": ["one phase's search with PET-MAD, and its r²SCAN+rVV10 relaxations in our DFT code, 2 runs (96 atoms): 1,099 to 2,819 s each on 8 vCPUs (Intel Xeon).", "r²SCAN+rVV10 relaxations and responses to fields and strains, for 1 phase, in our DFT code (96 atoms): 701 s on 16 vCPUs (AMD EPYC).", "the phases relaxed again in r²SCAN, in our DFT code, with steps from PET-MAD (96 atoms): 56 s on 8 vCPUs (Intel Xeon).", "r²SCAN relaxations and responses to fields and strains, for 1 phase, in our DFT code (96 atoms): 899 s on 16 vCPUs (AMD EPYC 9755).", "the phases relaxed again in PBEsol, in our DFT code, with steps from PET-MAD (96 atoms): 37 s on 8 vCPUs (AMD EPYC).", "PBEsol relaxations and responses to fields and strains, for 1 phase, in our DFT code (96 atoms): 466 s on 16 vCPUs (Intel Xeon).", "the phases relaxed again in LDA, in our DFT code, with steps from PET-MAD (96 atoms): 48 s on 8 vCPUs (AMD EPYC).", "LDA relaxations and responses to fields and strains, for 1 phase, in our DFT code (96 atoms): 238 s on 16 vCPUs (AMD EPYC).", "HSE06 relaxations and responses to fields and strains, for 1 phase, in our DFT code (96 atoms): 9,156 s on 16 vCPUs (AMD EPYC 9755)."]}